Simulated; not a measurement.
{"formula": "SrIrIn2Ga2", "space_group": "Pmma", "property": "electric field gradients and quadrupole couplings", "method": {"name": "r²SCAN", "program": "dft", "known_error": "These runs use's own PAW data, which differ from the ground state's."}, "notes": ["The gradients are for atoms at rest. Vzz is the tensor's principal value of largest size. A coupling is the size of eQVzz/h, for the isotope's tabulated quadrupole moment Q (Stone, IAEA, INDC(NDS)-0833, 2021). A site's number counts its element's sites in the structure's order.", "Spin–orbit coupling is left out, which can move the gradients at and beside Ir and In. In our tests it moved some heavy elements' by next to nothing, and Bi's in Bi₂Se₃ by over half."], "caution": "Some of these results are doubtful; see the notes after them.", "values": {"sites": {"Sr": {"Vzz_1e21_V_per_m2": 4.16, "asymmetry": 0.8, "isotope": "87Sr", "quadrupole_coupling_size_MHz": 30.7, "highest_NQR_line_MHz": 4.84}, "Ir": {"Vzz_1e21_V_per_m2": 3.34, "asymmetry": 0.0, "Vzz_axis": "along b", "isotope": "191Ir", "quadrupole_coupling_size_MHz": 66.0, "highest_NQR_line_MHz": 33.0}, "In": {"Vzz_1e21_V_per_m2": 8.97, "asymmetry": 0.12, "isotope": "115In", "quadrupole_coupling_size_MHz": 167, "highest_NQR_line_MHz": 27.9}, "Ga1": {"Vzz_1e21_V_per_m2": -20.8, "asymmetry": 0.04, "isotope": "69Ga", "quadrupole_coupling_size_MHz": 86.0, "highest_NQR_line_MHz": 43.0}, "Ga2": {"Vzz_1e21_V_per_m2": 6.07, "asymmetry": 0.31, "isotope": "69Ga", "quadrupole_coupling_size_MHz": 25.1, "highest_NQR_line_MHz": 12.7}}}, "structure": {"cell": {"a": 8.357, "b": 4.229, "c": 7.359}, "sites": [["Sr", "2e", 0.25, 0, 0.3843], ["Ir", "2e", 0.25, 0, 0.8411], ["In", "4j", 0.0599, 0.5, 0.703], ["Ga", "2a", 0, 0, 0], ["Ga", "2f", 0.25, 0.5, 0.0594]], "relaxed_in": "r²SCAN", "starting_structure": "a calculated one from the Open Quantum Materials Database"}, "ground_state": {"method": "r²SCAN", "program": "dft", "energy_above_hull_meV_per_atom": 8, "magnetic_order": "none"}, "notes_on_the_results": {"notes": ["At Ir, a coarser mesh of k-points changes the gradient by 9%.", "By Löwdin's projections in the DFT code, Ir's d orbitals hold 8.14 electrons, and dxy + dx²−y² − (dxz + dyz)/2 − dz² is −0.03, with z along the axis of Vzz. These counts move charge from anions to cations, so they compare only between sites with like neighbours, and to about 0.03 electron. A positive imbalance makes Vzz more positive, but uneven p orbitals, which aren't counted, often outweigh it.", "The gradient at Ir is less sure than the known error says.", "At Sr, In, Ga1 and Ga2, a coarser mesh of k-points may change the gradient by up to a quarter, or by 0.04 × 10²¹ V/m² where it is small.", "Where the asymmetry is near 1, Vzz's sign and axis say little."]}, "run_times": {"this_property": ["r²SCAN single point with electric field gradients (12 atoms, 720 k-points): 1.8 min on 4 vCPUs (Intel Xeon).", "r²SCAN single point with electric field gradients on a coarser k-mesh as a check (12 atoms, 360 k-points): 37 s on 4 vCPUs (Intel Xeon).", "r²SCAN single point (12 atoms, 360 k-points): 17 s on 16 vCPUs (AMD EPYC).", "Together these used 14 vCPU-minutes."]}}